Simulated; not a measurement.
{"formula": "BiPO4", "space_group": "P2_1/m", "property": "quasiparticle band gap", "method": {"name": "G₀W₀ from r²SCAN, without phonons or spin–orbit coupling, but for the values that name the coupling", "program": "dft", "known_error": "In our tests on nine simple compounds of Tl, Pb or Bi, G₀W₀ from r²SCAN was 0.3 eV too wide on average with spin–orbit coupling."}, "notes": ["For the gap with spin–orbit coupling, each band edge is moved as the coupling moves it in r²SCAN.", "Excitons absorb light below this gap: by some tens of meV in a covalent semiconductor, by up to several tenths of an eV in an oxide, and by 1 to 4 eV where molecular ions or separate groups, such as NO₂⁻ or VO₄³⁻, hold them.", "The DFT code gives the quasiparticle levels, and our own scripts extrapolate them in plane waves and k-points and interpolate them onto a denser mesh of k-points.", "Coordinates of k are in the reciprocal axes of the conventional cell."], "values": {"band_gap_eV": 6.23, "gap_type": "indirect", "valence_top_at": "zone-boundary point k = (0, 0.5, 0.5)", "conduction_bottom_at": "zone-boundary point k = (0, 0, 0.5)", "least_direct_gap_eV": 6.48, "least_direct_gap_at": "zone-boundary point k = (0, 0, 0.5)", "numerical_error_eV": 0.1, "quasiparticle_weight_at_valence_top": 0.8, "quasiparticle_weight_at_conduction_bottom": 0.84, "gap_between_the_same_states_in_r²SCAN_eV": 4.54, "gap_between_the_same_states_with_bare_exchange_eV": 12.4, "band_gap_with_spin_orbit_eV": 5.59, "least_direct_gap_with_spin_orbit_eV": 5.71}, "measured": ["Measured: band gap 4.54 eV (powder, diffuse reflectance).", "Measured: optical gap 4.2 eV (from a Tauc plot for an indirect gap, at an unstated temperature, by diffuse reflectance, on a powder)."], "structure": {"cell": {"a": 4.729, "b": 7.105, "c": 4.883, "beta": 96.71}, "sites": [["Bi", "2e", 0.1627, 0.25, 0.1398], ["P", "2e", 0.6934, 0.25, 0.6258], ["O", "2e", 0.3676, 0.25, 0.6049], ["O", "2e", 0.764, 0.25, 0.3239], ["O", "4f", 0.174, 0.5801, 0.2095]], "relaxed_in": "r²SCAN", "starting_structure": "a measured one from the Crystallography Open Database"}, "ground_state": {"method": "r²SCAN", "program": "dft", "energy_above_hull_meV_per_atom": 0, "band_gap_eV": 4.54, "band_gap_with_spin_orbit_eV": 3.89, "magnetic_order": "none"}, "notes_on_the_results": {"notes": ["On 48 k-points, with the screening and the empty bands cut off at 100 eV, G₀W₀'s gap is an unconverged 5.68 eV. Extrapolating the mesh, from 20 and 48 points, changes that by +0.02 eV. Extrapolating the basis, by runs with harder PAW files and cutoffs of up to 260 eV on a coarser mesh, and by a remainder that is fitted to higher cutoffs in small cells, changes it by +0.53 eV. The numerical error is about ±0.10 eV, mostly from the basis."]}, "run_times": {"this_property": ["G₀W₀@r²SCAN quasiparticle energies with their ground state, 4 runs (12 atoms): from 17 s (4 k-points, 414 bands, 100 eV screening cutoff) to 2.3 min (4 k-points, 836 bands, 165 eV screening cutoff) on 4 vCPUs (AMD EPYC), summing to 4.5 min.", "G₀W₀@r²SCAN quasiparticle energies with their ground state, 2 runs (12 atoms): 3.2 min (4 k-points, 1,603 bands, 260 eV screening cutoff) and 6.9 min (48 k-points, 414 bands, 100 eV screening cutoff) on 16 vCPUs (AMD EPYC).", "r²SCAN single point with band energies, 2 runs (12 atoms, 60 k-points): 6 s (bands at 1 k-point) and 9 s (bands at 20 k-points) on 4 vCPUs (Intel Xeon).", "r²SCAN+SOC single point with band energies (12 atoms, 60 k-points, with a search for the band edges): 2.2 min on 16 vCPUs (Intel Xeon).", "Together these used 3.6 vCPU-hours."]}}